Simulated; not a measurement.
{"material": "amorphous Ta₅₀La₂₅Nb₂₅ oxide", "nominal_atomic_percent": {"La": 7.69, "Nb": 7.69, "O": 69.23, "Ta": 15.38}, "how_its_cells_were_made": "The learned potential PET-MAD-S 1.6 cooled 6 melts of about 104 atoms (starting temperature 3900 to 4400 K) at 86 to 97 K/ps, with its pressure corrected to DFT's, to 45% of their starting temperature, and then to 300 K in a few ps. VASP, in r²SCAN+rVV10 without spin, then relaxed each glass's atoms and volume at 0 K. Springs kept the hot anions from pairing. So fast a quench leaves more disorder than a real glass has, and the composition may really crystallise or unmix.", "cell": "Number 4 of 6. One cell's values scatter about the glass's.", "atoms_in_the_cell": {"La": 8, "Nb": 8, "O": 72, "Ta": 16}, "structure": {"method": "A learned potential's quench, last relaxed in r²SCAN+rVV10 by our DFT code.", "cubic_cell_side_angstrom": 11.516, "positions_angstrom": {"La": [[8.33, 4.08, 5.79], [11.1, 9.51, 7.55], [3.56, 11.36, 7.7], [2.12, 6.35, 3.01], [0.32, 1.77, 6.95], [5.35, 6.29, 5.24], [11.34, 6.27, 9.51], [5.17, 6.34, 8.99]], "Nb": [[8.62, 1.05, 7.24], [5.85, 3.14, 0.01], [0.1, 5.35, 6.39], [0.02, 3.0, 3.46], [8.37, 8.63, 9.79], [6.89, 9.22, 6.58], [4.56, 9.81, 4.51], [9.73, 9.09, 4.22]], "O": [[2.47, 10.45, 0.36], [1.1, 1.07, 11.08], [6.35, 7.59, 7.17], [7.5, 1.96, 11.49], [1.21, 8.28, 10.41], [10.17, 0.03, 6.85], [8.69, 3.94, 3.17], [1.07, 2.87, 1.82], [2.81, 8.01, 1.44], [6.02, 8.6, 4.61], [8.58, 8.79, 5.68], [5.58, 5.48, 2.77], [2.12, 9.34, 7.06], [10.51, 10.58, 10.12], [1.15, 6.43, 5.17], [5.15, 0.86, 11.51], [4.72, 3.17, 1.55], [9.54, 8.4, 11.44], [8.53, 1.77, 5.24], [7.57, 5.97, 4.5], [3.03, 11.42, 9.92], [0.9, 4.44, 7.81], [7.4, 1.53, 2.72], [7.23, 2.51, 7.25], [2.35, 5.82, 9.76], [0.13, 10.26, 0.71], [7.32, 11.31, 6.23], [9.8, 2.55, 7.44], [0.09, 4.88, 2.81], [3.64, 6.73, 7.12], [4.0, 4.16, 8.58], [0.92, 11.19, 8.49], [7.22, 7.32, 9.95], [9.84, 7.91, 8.86], [7.25, 3.94, 1.21], [4.51, 1.88, 6.91], [5.61, 11.04, 9.1], [8.76, 10.8, 3.9], [5.02, 9.88, 6.46], [5.7, 11.23, 4.04], [6.16, 3.55, 4.5], [3.22, 2.79, 10.82], [10.18, 1.97, 2.97], [7.85, 9.59, 8.22], [1.01, 10.92, 3.13], [9.89, 7.33, 3.54], [1.94, 5.57, 0.8], [1.15, 1.74, 4.48], [10.89, 6.11, 0.45], [3.31, 8.01, 4.71], [11.25, 9.29, 5.15], [3.37, 10.13, 2.97], [6.04, 4.8, 7.08], [3.13, 11.17, 5.24], [8.13, 0.75, 9.03], [3.78, 2.01, 4.0], [3.49, 4.81, 4.19], [4.17, 7.74, 10.53], [2.08, 2.19, 8.36], [0.64, 4.0, 10.46], [10.09, 3.52, 0.75], [9.6, 9.4, 2.1], [11.18, 3.8, 5.29], [5.67, 4.7, 10.69], [2.95, 0.95, 1.85], [5.87, 2.28, 9.58], [9.42, 0.69, 0.96], [0.41, 8.12, 2.18], [9.94, 5.66, 6.94], [8.33, 6.62, 1.63], [7.85, 10.38, 10.98], [0.67, 7.13, 7.46]], "Ta": [[2.28, 7.67, 6.36], [10.07, 7.47, 1.59], [2.52, 0.55, 3.69], [5.52, 3.06, 7.81], [1.03, 10.91, 10.42], [7.46, 5.35, 2.71], [2.33, 3.72, 9.37], [1.65, 9.63, 1.88], [4.67, 3.55, 3.44], [0.33, 4.32, 0.81], [8.65, 2.5, 1.58], [3.22, 0.96, 0.0], [6.7, 0.37, 10.23], [2.55, 7.21, 11.15], [9.73, 10.5, 0.41], [7.49, 0.5, 4.3]]}}, "density": {"method": "The volume that VASP's r²SCAN+rVV10 gave after the learned potential's quench.", "known_error": "It was 4% from the measured density (root mean square) in 45 oxide glasses and dense films.", "g_per_cm3": 6.42}, "thermal_conductivity": {"method": "Calculated by the harmonic theory of Allen and Feldman, in r²SCAN+rVV10 without spin, by our plane-wave PAW DFT code. That relaxed the cell's atoms again at its volume, to 0.003 eV/Å, and found its force constants by perturbation theory, at 500 eV and Γ. They were interpolated to 4×4×4 wavevectors, with the long-ranged forces of the Born charges. A mode's diffusivity sums its couplings to the others by the heat flux, and we gave that sum's delta function a Gaussian's standard deviation of 1 meV, which is four spacings of the lower half of the modes. The modes have Bose–Einstein statistics, and the structure is frozen at every temperature. Anharmonicity, the long free paths of sound waves, any electrons' heat and a film's interfaces are left out.", "known_error": "It usually reads low, and it failed its check on films. For about 55 bulk oxide glasses at room temperature, it gave a median 0.8 of the measured value, and 0.65 to 1.1 for eight in ten. About a quarter of those were measured as diffusivities, which we multiplied by our own heat capacities. For 19 oxide and nitride films the median was 0.8 too, but that range was 0.5 to 1.6, and it predicted the changes between one laboratory's films no better than assuming none. In–Zn and In–Ga–Zn oxides read 0.45 to 0.75, and no oxide of Hf or Zr could be checked. Other temperatures are nearly unchecked, and the cold values can be much lower still, as Si₃N₄'s was at 100 K.", "at_300_k_w_per_m_k": 0.651, "along_x_y_and_z_at_300_k_w_per_m_k": [0.643, 0.639, 0.672], "by_temperature_w_per_m_k": {"100 K": 0.334, "150 K": 0.452, "200 K": 0.539, "250 K": 0.604, "300 K": 0.651, "400 K": 0.713, "500 K": 0.748, "600 K": 0.77}}, "dielectric_response": {"method": "Perturbation theory in r²SCAN+rVV10 by our DFT code, on a shifted 2×2×2 mesh, with the ions' part from the harmonic modes at Γ. One soft mode can dominate that part in a cell.", "known_error": "These weren't themselves checked against measurements. In 356 oxide cells both constants were a median 2% above those of a method in VASP, whose static constant erred by about 25% against measured oxides. That one was 1.6 to 1.8 times too high for five of nine films with much La or Zr, and only 0.4 to 0.6 of the four highest measured constants, those of Nb₂O₅, SrTa₂O₆, LaLuO₃ and a bismuth borate.", "electronic_dielectric_constant": 4.19, "static_dielectric_constant": 19.9, "mean_born_charges_e": {"La": 4.45, "Nb": 5.69, "O": -2.42, "Ta": 5.84}}, "run_times": ["r²SCAN+rVV10 relaxation, perturbation theory with a field and Allen–Feldman sums in our DFT code (104 atoms): 753 s on 16 vCPUs (AMD EPYC)."]}